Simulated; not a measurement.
{"formula": "Tb3ONSe2", "space_group": "C2/m", "property": "orbital make-up of the electronic states", "method": {"name": "r²SCAN, with Löwdin's projections of the states", "program": "our DFT code", "known_error": "In our tests on 61 crystals, our DFT code and VASP agreed within 0.05 eV on a centre and 1 point on a share nine times in ten, but another choice of orbitals often changes a share by 10 to 60% of itself, and typically moves a centre by 0.1 eV, or by 0.3 for an early metal's d and 0.7 for a metal's p."}, "notes": ["Our DFT code projects the states on free atoms' orbitals, made orthogonal by Löwdin's method, and our own script averages over energy, so counts and shares are approximate.", "A shell's centre is the mean energy of the middle 80% of its filled states, over all its element's atoms, and its marks are the means around their 10% and 90% points. Its count includes its share of the bonds, so a formally empty shell has one too.", "What a shell has below the lowest energy that is counted, as in the 2s bands of N, O and F, is left out, so its count can be short.", "Energies are from the valence-band top, and states are counted down to −12 eV. A shell may have gaps between its marks, so its centre is a mean and needn't be a level. Weight in a distant band can pull a mark far out, and the centre too.", "The shares of the highest filled and the lowest empty state are means over any states that are degenerate with them. Those within 0.3 eV can differ, since a flatter band nearby can outweigh that state.", "The rest of the states lies in shells that aren't named, such as most elements' outer s, or in no orbital, as between the atoms. Most metals' empty p shells aren't projected on, so their neighbours' counts and shares take in part of that weight.", "The d shell of Tb is wide enough to take in part of the neighbours' states, so its weight in the filled states can be too high.", "These states are calculated without spin–orbit coupling, which would split Se 4p.", "The remaining notes are on the crystal's structure and ground state.", "Tb is calculated as trivalent, with its 4f electrons held in the core, so their moment and levels are left out. Its PAW file is pslibrary's, regenerated with an added f projector that was set by agreement with VASP.", "Tb's filled 4f level can really lie above the anions' bands, and narrow the gap greatly.", "The gap in r²SCAN is usually too narrow, unless a real 4f level lies inside it."], "values": {"filled_shells": {"Tb 5d": {"electrons_per_atom": 1.6, "centre_eV": -2.43, "lower_mark_eV": -8.2, "upper_mark_eV": -0.9}, "O 2p": {"electrons_per_atom": 4.9, "centre_eV": -3.05, "lower_mark_eV": -3.9, "upper_mark_eV": -1.4}, "N 2p": {"electrons_per_atom": 4.1, "centre_eV": -1.13, "lower_mark_eV": -2.4, "upper_mark_eV": -0.4}, "Se 4p": {"electrons_per_atom": 4.7, "centre_eV": -1.82, "lower_mark_eV": -3.2, "upper_mark_eV": -0.5}}, "shares_within_0.3_eV_of_the_valence_band_top_percent": {"Se 4p": 59, "N 2p": 25, "Tb 5d": 8, "O 2p": 5, "the rest": 2}, "shares_within_0.3_eV_of_the_conduction_band_bottom_percent": {"Tb 5d": 80, "Se 4p": 7, "N 2p": 2, "O 2p": 2, "the rest": 8}, "shares_of_the_highest_filled_state_percent": {"Se 4p": 40, "N 2p": 37, "O 2p": 12, "Tb 5d": 8, "the rest": 2}, "shares_of_the_lowest_empty_state_percent": {"Tb 5d": 79, "Se 4p": 9, "N 2p": 4, "O 2p": 1, "the rest": 6}}, "structure": {"cell": {"a": 15.548, "b": 3.914, "c": 9.753, "beta": 98.17}, "sites": [["Tb", "4i", 0.0476, 0, 0.2586], ["Tb", "4i", 0.1943, 0, 0.675], ["Tb", "4i", 0.3926, 0, 0.0555], ["O", "4i", 0.4627, 0, 0.8623], ["N", "4i", 0.0952, 0, 0.811], ["Se", "4i", 0.2141, 0, 0.1497], ["Se", "4i", 0.3702, 0, 0.5289]], "relaxed_in": "r²SCAN", "starting_structure": "a calculated one from the Materials Project"}, "ground_state": {"method": "r²SCAN", "program": "our DFT code", "energy_above_hull_meV_per_atom": 2, "magnetic_order_without_4f_moments": "none"}, "run_times": {"this_property": ["Our DFT code, r²SCAN single point with density of states (14 atoms, 147 k-points, 1,350-point k-mesh for the density of states): 76 s on 16 vCPUs (AMD EPYC)."]}}